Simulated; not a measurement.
{"formula": "Hf4Co3Ir", "space_group": "R-3m", "property": "magnetic ground state among collinear orders", "method": {"name": "r²SCAN", "program": "dft", "known_error": "On metals of V to Ni other than oxides and halides in our tests, it told rightly whether a magnet has a net moment or is an antiferromagnet in 82 of 96, made strong magnets' net moments 14% too large on average, and gave moments to 13 of 22 that have no magnetic order. Its competing phases and elements may have used any of our builds. Put on one zero, their energies agreed within 0.13 meV per atom in nine of ten, but about one magnetic run in fifty ended in another state."}, "notes": ["The moments are spins alone, and a site's is that within a sphere whose radius is about 0.4 of its atom's shortest bond.", "A label such as Hf1 counts that element's sites, in the structure's order.", "The values with spin–orbit coupling rest on a further run, with no atom moved and the spins started along c. All the others leave it out.", "The polarisation is averaged over about 0.1 eV.", "Moments that are too large can reverse the polarisation's sign, as they do in iron.", "In our tests r²SCAN made most magnetic metals' net moments too large, a few by over half. A weak moment can be several times too large, and even a large one may not be real."], "caution": "Some of these results are doubtful; see the notes after them.", "structure": {"cell": {"a": 4.523, "c": 22.192}, "sites": [["Hf", "6c", 0, 0, 0.1231], ["Hf", "6c", 0, 0, 0.373], ["Co", "3a", 0, 0, 0], ["Co", "6c", 0, 0, 0.2503], ["Ir", "3b", 0, 0, 0.5]], "relaxed_in": "r²SCAN", "starting_structure": "a calculated one from the Alexandria database"}, "values": {"magnetic_order": "ferromagnetic", "kind_of_order_is_decided_in_this_method": true, "net_moment_μB_per_formula_unit": 3.77, "magnetisation_T": 0.34, "site_moments_μB": {"Hf1": -0.07, "Hf2": -0.12, "Co1": 1.55, "Co2": 1.56, "Ir": 0.23}, "spin_polarisation_at_fermi_level_percent": 62, "with_spin_orbit": {"sizes_of_spin_moments_μB": {"Co": 1.56, "Ir": 0.22}, "net_spin_moment_μB_per_formula_unit": 3.87}, "without_it_on_the_same_k_points": {"sizes_of_spin_moments_μB": {"Co": 1.56, "Ir": 0.23}, "net_spin_moment_μB_per_formula_unit": 3.79}, "list_of_orders": [{"order": "parallel spins", "energy_meV_per_magnetic_atom": 0}, {"order": "spins opposed in none of the Co1–Co2 pairs at 3.20 Å and all of the Co2–Co2 pairs at 4.54 Å", "energy_meV_per_magnetic_atom": 33}, {"order": "spins opposed in 1/6 of the Co1–Co2 pairs at 3.20 Å and 1/3 of the Co2–Co2 pairs at 4.54 Å", "energy_meV_per_magnetic_atom": 44}, {"order": "spins opposed in all of the Co1–Co2 pairs at 3.20 Å and none of the Co2–Co2 pairs at 4.54 Å", "energy_meV_per_magnetic_atom": 96}]}, "ground_state": {"method": "r²SCAN", "program": "dft", "energy_above_hull_meV_per_atom": 0}, "notes_on_the_results": {"notes": ["By their coarse meshes of k-points, the list's energies can be several meV off.", "This is the lowest state found from 12 collinear starts. The list's distances and energies, per Co, are from rougher runs with fewer k-points, on the structure relaxed from parallel spins. With the two compared states relaxed and with the full k-points, the best other state lies 33 meV per Co higher. The list leaves out further states, from +63 up."]}}